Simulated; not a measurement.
{"formula": "V4Co5", "space_group": "I4/mmm", "property": "magnetic moments under pressure", "method": {"name": "r²SCAN, from cells of slightly less and more volume with the shape and atoms relaxed, at 0 K", "program": "dft", "known_error": "In our tests of r²SCAN on three strongly magnetic metals, the net moment's fall with pressure was within 12% of the measured one in two of them, but three times too small in YFe₂, and in 29 crystals whose d ln m/d ln V was 1 or more, another meta-GGA found no magnetic order in half, and typically differed by a factor of two in the rest."}, "notes": ["The remaining notes are on the crystal's structure and ground state.", "r²SCAN puts the magnetic metals Cr, Fe and Co too low in energy beside many of their compounds, so one that has been made can seem unstable, most of all where that element is among its competing phases.", "r²SCAN can give a metal moments that are too large, or that the real one lacks, and can choose the wrong order."], "values": {"log_moment_slope_with_log_volume": 3.4, "hydrostatic_bulk_modulus_GPa": 183}, "structure": {"cell": {"a": 7.528, "c": 3.691}, "sites": [["V", "8i", 0.3154, 0, 0], ["Co", "2a", 0, 0, 0], ["Co", "8h", 0.338, 0.338, 0]], "relaxed_in": "r²SCAN", "starting_structure": "a calculated one from the Open Quantum Materials Database"}, "ground_state": {"method": "r²SCAN", "program": "dft", "energy_above_hull_meV_per_atom": 117, "magnetic_order": "antiferromagnetic"}, "notes_on_the_results": {"notes": ["With 2% less and more volume (steps of 0.02 in ln V), and the shape and atoms relaxed, in the same magnetic order, the pressure changes by +3.74 and −3.58 GPa, which is a bulk modulus of 183 GPa. Each 1% of volume changes a by 0.15% and c by 0.70%.", "The integral of the spin density's size, which is 0.85 μB per atom, changes by −7.49% when squeezed and by +6.10% when stretched, so d ln m/d ln V is 3.40."]}, "run_times": {"this_property": ["r²SCAN relaxation in a fixed cell, 7 runs (18 atoms, 448 k-points, spin-polarised): from 27 s to 68 s (both of those: 1 step) on 16 vCPUs, summing to 4.7 min."]}}